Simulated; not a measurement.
{"guest": "C", "face": "RuAl(100)", "about": "C in place of Al, from the face inwards. That bears on whether it gathers at the face of a growing film of RuAl, or is buried in it. The face was cut from the crystal with a = 2.99 Å, with Al outermost.", "method": "Plane-wave PAW DFT in VASP 6.6.1, with its usual datasets at 450 eV. rev-vdW-DF2 made the structures, from the proposals of the learned potential PET-MAD. RPBE, BEEF-vdW and r²SCAN+rVV10 are single points on those, with all lengths scaled to each one's own lattice. The face is an ideal one, in a small cell with no other defect, and energies are electronic unless they say otherwise. The slab is Al40Ru32, 11.8 Å thick with its lowest 24 atoms held, in a cell of 0.72 nm² by 25.5 Å. Its k-mesh is 3×3 for structures and 4×4 shifted for energies, which are extrapolated from a Gaussian smearing of 0.2 eV, and have a dipole correction. The slab's runs have no spin, and each state was tested for a magnet from one start in rev-vdW-DF2. Against rev-vdW-DF2's, lengths are +1.0% in RPBE, +0.6% in BEEF-vdW, -0.4% in r²SCAN+rVV10. The guest is counted from CH4 less 2 H2, in the gas, and the atom that it replaces from solid Al, which needn't be in equilibrium with this compound.", "search": "One Al atom was replaced in each of 3 of its planes. At each site, PET-MAD relaxed 32 starts up to 1.5 Å off the site, and DFT the lowest one or two that stayed within 2.4 Å of it and left the other atoms on theirs. Any structure in which whole planes of the film had slid was set aside, even if lower, since these values are for the unfaulted film. The guest may be lower between the atoms, on top of the face, or where a neighbour has filled the site, none of which is sought here, and nor is any barrier.", "known_errors": ["Our check against measurements, mostly quoted ones, had only lone atoms in pure metals, with no halogen and only two on a lattice site. It added the interstitials' zero-point energies. For the deepest H's energy against the enthalpy of solution in the bulk, in 14 cases (H), rev-vdW-DF2 was off by a mean 0.11 eV (24% of their mean size), and by 21% in the changes between them, which met our mark. The first figure is 42% in RPBE, 52% in BEEF-vdW and 23% in r²SCAN+rVV10. For the face's state against the deepest, beside the enthalpy of segregation, in 15 cases (C, S, Si and H), rev-vdW-DF2 was off by a mean 0.29 eV (23% of their mean size), and by 56% in the changes between them, which missed our mark. The first figure is 25% in RPBE, 25% in BEEF-vdW and 30% in r²SCAN+rVV10. Those on a lattice site were off by 0.70 eV (50%) and 0.75 eV (79%), against measurements that we had marked beforehand as weak.", "In random samples, the differences between a case's states and tops moved by a mean 0.01 eV (1% of their mean size) and at most 0.10 eV, in 174 cases, with two more k-points each way in rev-vdW-DF2. Lone atoms' formation energies then moved by a mean 0.01 eV (1% of their mean size) and at most 0.14 eV, in 171 cases. The Bader charges' grid wasn't tested.", "Our DFT code, a second code with its own datasets, differed on the energies between states and tops by a mean 0.02 eV (1% of their mean size) and at most 0.14 eV, in 122 cases, and in r²SCAN+rVV10 by a mean 0.02 eV (1% of their mean size) and at most 0.15 eV, in 122 cases. It didn't repeat the formation energies.", "On lattice sites, a larger slab moved those differences in rev-vdW-DF2 by a mean 0.11 eV (13% of their mean size) and at most 0.53 eV, in 18 cases, and the formation energies by a mean 0.09 eV (5% of their mean size) and at most 0.59 eV, in 20 cases.", "Between the atoms, a larger slab moved those differences in rev-vdW-DF2 by a mean 0.08 eV (4% of their mean size) and at most 0.37 eV, in 9 cases, and the formation energies by a mean 0.05 eV (4% of their mean size) and at most 0.20 eV, in 9 cases.", "With three times the starts, on the same potential, 1 of 119 states and 1 of 15 tops were new or over 0.05 eV lower."], "sites": [{"site_under_the_outermost_atoms_Å": 0.0, "the_guest_lies": "beside or over the vacancy, rather than in it", "formation_energy_eV": {"rev-vdW-DF2": 2.74, "RPBE": 3.07, "BEEF-vdW": 2.89, "r²SCAN+rVV10": 3.08, "range": "0.34 eV, 12% of their mean size", "signs": "agree"}, "energy_over_that_at_5.8_Å_eV": {"rev-vdW-DF2": -2.07, "RPBE": -2.04, "BEEF-vdW": -2.11, "r²SCAN+rVV10": -2.18, "range": "0.14 eV, 7% of their mean size", "signs": "agree"}, "in_rev-vdW-DF2": {"move_off_the_site_Å": 0.9, "height_over_the_clean_face's_outermost_atoms_Å": -0.9, "nearest_neighbours_Å": {"Ru": [2.03, 2.03, 2.03, 2.03], "Al": [2.12]}, "bader_charge_e": -0.92, "largest_move_of_a_film_atom_Å": 0.2, "it_and_its_neighbours_Å": "C 0.00 0.00 -0.90; Ru 0.00 -2.01 -1.18; Ru 0.00 2.01 -1.18; Ru 2.01 0.00 -1.18; Ru -2.01 0.00 -1.18; Al 0.00 0.00 -3.01"}}, {"site_under_the_outermost_atoms_Å": 2.8, "the_guest_lies": "beside or over the vacancy, rather than in it", "formation_energy_eV": {"rev-vdW-DF2": 4.59, "RPBE": 4.9, "BEEF-vdW": 4.78, "r²SCAN+rVV10": 5.06, "range": "0.47 eV, 10% of their mean size", "signs": "agree"}, "energy_over_that_at_5.8_Å_eV": {"rev-vdW-DF2": -0.22, "RPBE": -0.21, "BEEF-vdW": -0.23, "r²SCAN+rVV10": -0.2, "range": "0.03 eV, 14% of their mean size", "signs": "agree"}, "in_rev-vdW-DF2": {"move_off_the_site_Å": 1.13, "height_over_the_clean_face's_outermost_atoms_Å": -3.94, "nearest_neighbours_Å": {"Ru": [2.03, 2.03, 2.03, 2.03], "Al": [2.08]}, "bader_charge_e": -0.88, "largest_move_of_a_film_atom_Å": 0.23, "it_and_its_neighbours_Å": "C 0.00 0.00 -3.94; Ru -2.01 0.00 -4.23; Ru 2.01 0.00 -4.23; Ru 0.00 2.01 -4.23; Ru 0.00 -2.01 -4.23; Al 0.00 0.00 -6.02"}}, {"site_under_the_outermost_atoms_Å": 5.8, "the_guest_lies": "beside or over the vacancy, rather than in it", "formation_energy_eV": {"rev-vdW-DF2": 4.81, "RPBE": 5.11, "BEEF-vdW": 5.01, "r²SCAN+rVV10": 5.26, "range": "0.45 eV, 9% of their mean size", "signs": "agree"}, "in_rev-vdW-DF2": {"move_off_the_site_Å": 1.14, "height_over_the_clean_face's_outermost_atoms_Å": -5.8, "nearest_neighbours_Å": {"Ru": [2.02, 2.02, 2.03, 2.03], "Al": [2.11]}, "bader_charge_e": -0.84, "largest_move_of_a_film_atom_Å": 0.25, "it_and_its_neighbours_Å": "C 0.00 0.00 -5.80; Ru 0.78 -1.22 -4.39; Ru -1.22 0.78 -4.39; Ru -1.22 0.78 -7.21; Ru 0.78 -1.22 -7.21; Al -1.49 -1.49 -5.80"}}], "run_times": ["rev-vdW-DF2 single points on a crystal at several volumes in VASP, 2 runs (1 to 2 atoms): 364 to 379 s each on 16 vCPUs (AMD EPYC).", "RPBE single points on a crystal at several volumes in VASP, 2 runs (1 to 2 atoms): 19 to 29 s each on 16 vCPUs (AMD EPYC).", "BEEF-vdW single points on a crystal at several volumes in VASP, 2 runs (1 to 2 atoms): 347 to 378 s each on 16 vCPUs (AMD EPYC).", "r²SCAN+rVV10 single points on a crystal at several volumes in VASP, 2 runs (1 to 2 atoms): 96 to 100 s each on 16 vCPUs (AMD EPYC).", "a search with the learned potential PET-MAD, 4 runs (72 atoms): 42 to 98 s each on 16 vCPUs (AMD EPYC, Intel Xeon).", "rev-vdW-DF2 relaxation of a slab in VASP, with the learned potential PET-MAD choosing the steps, 6 runs (72 atoms): 604 to 1,344 s each on 16 vCPUs (AMD EPYC, Intel Xeon).", "rev-vdW-DF2 single point on a slab in VASP, with Bader's charges by critic2, 5 runs (72 atoms): 485 to 1,017 s each on 16 vCPUs (AMD EPYC, Intel Xeon).", "RPBE, BEEF-vdW and r²SCAN+rVV10 single points on a slab in VASP, 4 runs (72 atoms): 2,442 to 3,491 s each on 16 vCPUs (AMD EPYC, Intel Xeon).", "rev-vdW-DF2 test for spin in VASP, 4 runs (72 atoms): 2,073 to 11,395 s each on 16 vCPUs (AMD EPYC).", "rev-vdW-DF2 relaxation of a molecule, and its single points in four functionals, in VASP, 2 runs (2 to 5 atoms): 132 to 153 s each on 16 vCPUs (AMD EPYC)."]}